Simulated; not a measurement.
{"material": "Cu on BeTe(001)", "family": "semiconductors under one contact", "design": {"semiconductor": "BeTe", "face": "(001)", "contact": "Cu"}, "name": "Cu on BeTe(001)", "semiconductor": "BeTe", "semiconductor_face": "(001)", "contact": "Cu", "contact_structure": "fcc", "contact_space_group": "Fm-3m", "spin": "none, so any magnetic order is left out", "terminating_element": null, "segregated_element": null, "method": "Periodic cells of alternating semiconductor and contact, each with two interfaces and its own orientation of the contact, which takes the strain. The learned potential PET-MAD chose each cell's endings and arrangement. Our DFT code then relaxed all but the semiconductor's middle in r²SCAN (PAW, 480 eV). A barrier joins r²SCAN's Fermi level to the bulk's HSE06 band edges through the electrostatic potential in that middle, with spin–orbit coupling in the valence edge. It and the interface energy are means of the cell's two interfaces. The interface energy is against the bulk semiconductor and the strained contact, whose strain energy is the learned potential's, at the chemical potentials given, which are in the middle of any range that is left free, and against the pure element for any added atoms. That with no reservoir has each cell at the potentials that favour it least, of those that the two crystals allow. A relaxation has settled once its forces are under 0.12 eV/Å and the next step promises under 0.03 eV, or once they are under 0.35 eV/Å and two steps have gained under 0.03 eV.", "check_against_measurements": {"summary": "The calculated electron barriers were compared with 84 published values, for cleanly laid metals and a few silicides on 16 semiconductors, and their difference between two semiconductors under one contact was 0.42 eV off (root mean square), or 0.38 eV without two partly finished cases. Diamond, SiC, GaN and ZnO were then set aside, as their barriers had been 0.6 to 1.2 eV off in separate checks of changing the contact, and on the other eleven it was 0.30 eV off, against 0.58 eV for predicting none, with barriers that were 0.16 eV too low on average, and nearly 0.4 eV on ZnS, ZnTe and CdTe. The difference between two contacts on one III–V crystal was worse than predicting none, and so was that between two nitrides or other such compounds on Si or Ge. On Ge, counting a later comparison, six of the seven contacts that were calculated under 0.35 eV measure 0.49 to 0.60. The ordered alloys, InAs, GaSb, AlSb, AlP, BP, BAs, BeTe, CdSe, the polar faces of CdS, compound contacts on any of these but Si and Ge, hole barriers, interface energies and the effect of changing the face are unchecked.", "properties": {"electron barrier": {"bar": "missed, with an error in a change of 0.42 eV, against a bar of 0.40 and 1.50 for predicting no change, once two partly finished cases are counted", "least_change_taken_as_resolved": "0.45 eV"}}, "failed": {"a barrier's change between two contacts on one III–V crystal": "an error in a change of 0.22 eV, against a bar of 0.40 and 0.17 for predicting no change", "a barrier's change between two nitrides or other such compounds on Si or Ge": "an error in a change of 0.36 eV, against a bar of 0.40 and 0.26 for predicting no change"}}, "notes": ["every interface is clean and at 0 K; the search lets the outer 3 to 4 Å of each crystal mix, which for a reactive metal can take up most or all of the contact, as that may be only 11 Å thick", "the search is short and can miss the lowest arrangement, and the barriers have no image lowering or band bending", "the k-mesh is shifted to leave out the zone's centre, so states at a band's very edge aren't sampled; a negative barrier means that the Fermi level lies in the band, and its size is rough", "VASP supplied the band edges' small steps from the k-mesh to the true extrema, and the spin–orbit shift"], "caution": "Some of these results are doubtful; see the notes after them.", "electron_barrier_eV": 1.77, "hole_barrier_eV": 0.64, "hse06_band_gap_eV": 2.41, "interface_energy_J_per_m2": 1.2, "interface_energy_with_no_reservoir_J_per_m2": 1.43, "values_are": "means over the cells", "cells_without_a_result": 0, "barrier_standard_error_eV": 0.07, "barrier_standard_error_is": "from the 0.14 eV by which such a contact's cells usually scatter", "chemical_potentials_against_the_elements_eV": {"Be": -0.47, "Te": -0.47, "Cu": 0.0}, "cells": [{"contact_face": "(100)", "contact_strains_percent": [0.1, 0.1], "area_angstrom2": 64.1, "formula": "Be32Cu80Te36", "electron_barrier_eV": 1.77, "hole_barrier_eV": 0.64, "interface_energy_J_per_m2": 1.23, "k_mesh": [4, 4, 1], "largest_force_eV_per_angstrom": 0.03, "relaxation_settled": true, "thickest_mixed_layer_angstrom": 0.0, "contact_atoms": 80, "contact_atoms_over_3.6_angstrom_from_the_semiconductors": 60, "structure_from_the_learned_potential": {"lattice_angstrom": [[8.005, 0.0, 0.0], [0.0, 8.005, 0.0], [-3.199, 3.979, 39.532]], "species": ["Cu", "Cu", "Cu", "Cu", "Cu", "Cu", "Cu", "Cu", "Cu", "Cu", "Cu", "Cu", "Cu", "Cu", "Cu", "Cu", "Cu", "Cu", "Cu", "Cu", "Te", "Te", "Te", "Te", "Be", "Be", "Be", "Be", "Te", "Te", "Te", "Te", "Be", "Be", "Be", "Be", "Te", "Te", "Te", "Te", "Be", "Be", "Be", "Be", "Te", "Te", "Te", "Te", "Be", "Be", "Be", "Be", "Te", "Te", "Te", "Te", "Be", "Be", "Be", "Be", "Te", "Te", "Te", "Te", "Be", "Be", "Be", "Be", "Te", "Te", "Te", "Te", "Be", "Be", "Be", "Be", "Te", "Te", "Te", "Te", "Be", "Be", "Be", "Be", "Te", "Te", "Te", "Te", "Cu", "Cu", "Cu", "Cu", "Cu", "Cu", "Cu", "Cu", "Cu", "Cu", "Cu", "Cu", "Cu", "Cu", "Cu", "Cu", "Cu", "Cu", "Cu", "Cu", "Cu", "Cu", "Cu", "Cu", "Cu", "Cu", "Cu", "Cu", "Cu", "Cu", "Cu", "Cu", "Cu", "Cu", "Cu", "Cu", "Cu", "Cu", "Cu", "Cu", "Cu", "Cu", "Cu", "Cu", "Cu", "Cu", "Cu", "Cu", "Cu", "Cu", "Cu", "Cu", "Cu", "Cu", "Cu", "Cu", "Cu", "Cu", "Cu", "Cu"], "cartesian_positions_angstrom": [[4.438, 0.024, -15.336], [0.436, 4.027, -15.336], [7.623, 6.457, -15.306], [3.623, 2.455, -15.306], [6.835, 0.807, -15.296], [2.833, 4.809, -15.296], [1.237, 1.586, -15.284], [5.239, 5.587, -15.284], [2.002, 7.265, -15.275], [6.005, 3.262, -15.274], [3.624, 6.461, -13.631], [7.628, 2.459, -13.631], [1.25, 5.62, -13.6], [5.254, 1.616, -13.6], [2.007, 3.209, -13.538], [6.008, 7.21, -13.538], [2.86, 0.81, -13.506], [6.864, 4.811, -13.505], [0.379, 0.046, -13.294], [4.382, 4.049, -13.291], [3.968, 2.089, -11.4], [7.971, 6.092, -11.4], [4.025, 5.911, -11.251], [0.022, 1.908, -11.251], [1.992, 5.995, -9.934], [5.994, 1.993, -9.934], [6.008, 6.02, -9.902], [2.005, 2.017, -9.903], [6.017, 4.0, -8.506], [2.015, 8.003, -8.506], [5.994, 0.008, -8.492], [1.992, 4.009, -8.492], [8.01, 0.008, -7.085], [4.007, 4.011, -7.086], [8.003, 3.997, -7.07], [4.0, 8.0, -7.069], [4.005, 6.001, -5.659], [4.002, 2.004, -5.667], [-0.001, 6.006, -5.667], [0.002, 1.999, -5.659], [6.004, 2.001, -4.245], [6.004, 6.004, -4.245], [2.001, 2.001, -4.245], [2.001, 6.004, -4.245], [6.004, 4.002, -2.83], [6.004, 8.005, -2.83], [2.001, 4.002, -2.83], [2.001, 8.005, -2.83], [0.0, 0.0, -1.415], [0.0, 4.002, -1.415], [4.002, 0.0, -1.415], [4.002, 4.002, -1.415], [0.0, 2.001, 0.0], [0.0, 6.004, 0.0], [4.002, 2.001, 0.0], [4.002, 6.004, 0.0], [2.001, 6.004, 1.415], [2.001, 2.001, 1.415], [6.004, 6.004, 1.415], [6.004, 2.001, 1.415], [2.001, 8.005, 2.83], [2.001, 4.002, 2.83], [6.004, 8.005, 2.83], [6.004, 4.002, 2.83], [4.002, 4.002, 4.245], [4.002, 0.0, 4.245], [8.005, 4.002, 4.245], [8.005, 0.0, 4.245], [4.004, 6.004, 5.666], [3.999, 1.999, 5.658], [-0.003, 6.002, 5.658], [0.001, 2.002, 5.666], [1.992, 6.008, 7.07], [5.995, 2.005, 7.069], [2.005, 1.999, 7.085], [6.008, 6.001, 7.085], [6.009, 0.011, 8.49], [2.006, 4.013, 8.49], [1.994, 7.993, 8.503], [5.996, 3.991, 8.503], [4.013, 8.001, 9.898], [0.01, 3.999, 9.898], [7.993, 0.01, 9.935], [3.99, 4.012, 9.935], [7.916, 5.979, 11.25], [3.915, 1.976, 11.25], [4.087, 6.04, 11.39], [0.085, 2.038, 11.39], [6.049, 5.649, 13.287], [2.047, 1.646, 13.288], [6.813, 3.168, 13.499], [2.812, 7.17, 13.5], [1.207, 4.029, 13.53], [5.21, 0.028, 13.532], [3.616, 4.778, 13.598], [7.618, 0.776, 13.598], [0.456, 6.41, 13.629], [4.457, 2.408, 13.629], [1.261, 0.025, 15.271], [5.263, 4.027, 15.271], [7.588, 4.793, 15.277], [3.586, 0.791, 15.278], [2.806, 3.197, 15.291], [6.809, 7.2, 15.291], [0.453, 2.41, 15.299], [4.456, 6.412, 15.299], [2.026, 5.596, 15.332], [6.029, 1.594, 15.332], [2.029, 1.607, 17.093], [7.641, 0.801, 17.081], [5.219, 0.005, 17.098], [2.83, 7.203, 17.091], [1.216, 4.007, 17.099], [6.833, 3.201, 17.091], [4.421, 2.407, 17.07], [0.419, 6.409, 17.07], [6.031, 5.609, 17.093], [3.639, 4.803, 17.081], [0.425, 2.402, 18.88], [6.029, 1.604, 18.869], [3.627, 0.806, 18.875], [1.227, -0.0, 18.87], [7.63, 4.808, 18.875], [5.229, 4.002, 18.87], [2.828, 3.208, 18.871], [6.831, 7.211, 18.871], [4.428, 6.405, 18.879], [2.027, 5.606, 18.869], [6.833, 3.205, 20.659], [4.431, 2.404, 20.649], [2.025, 1.602, 20.653], [7.628, 0.804, 20.658], [6.027, 5.605, 20.653], [3.625, 4.806, 20.658], [1.227, 4.004, 20.66], [5.23, 0.002, 20.66], [2.831, 7.207, 20.659], [0.429, 6.406, 20.649], [5.228, 4.007, 22.435], [2.827, 3.194, 22.429], [0.424, 2.397, 22.458], [6.033, 1.614, 22.447], [4.427, 6.4, 22.458], [2.031, 5.617, 22.447], [7.636, 4.808, 22.438], [3.634, 0.806, 22.438], [1.226, 0.005, 22.435], [6.829, 7.197, 22.429]]}, "structure_relaxed_in_r2scan": {"lattice_angstrom": [[8.005, 0.0, 0.0], [0.0, 8.005, 0.0], [-3.239, 3.986, 39.65]], "species": ["Cu", "Cu", "Cu", "Cu", "Cu", "Cu", "Cu", "Cu", "Cu", "Cu", "Cu", "Cu", "Cu", "Cu", "Cu", "Cu", "Cu", "Cu", "Cu", "Cu", "Te", "Te", "Te", "Te", "Be", "Be", "Be", "Be", "Te", "Te", "Te", "Te", "Be", "Be", "Be", "Be", "Te", "Te", "Te", "Te", "Be", "Be", "Be", "Be", "Te", "Te", "Te", "Te", "Be", "Be", "Be", "Be", "Te", "Te", "Te", "Te", "Be", "Be", "Be", "Be", "Te", "Te", "Te", "Te", "Be", "Be", "Be", "Be", "Te", "Te", "Te", "Te", "Be", "Be", "Be", "Be", "Te", "Te", "Te", "Te", "Be", "Be", "Be", "Be", "Te", "Te", "Te", "Te", "Cu", "Cu", "Cu", "Cu", "Cu", "Cu", "Cu", "Cu", "Cu", "Cu", "Cu", "Cu", "Cu", "Cu", "Cu", "Cu", "Cu", "Cu", "Cu", "Cu", "Cu", "Cu", "Cu", "Cu", "Cu", "Cu", "Cu", "Cu", "Cu", "Cu", "Cu", "Cu", "Cu", "Cu", "Cu", "Cu", "Cu", "Cu", "Cu", "Cu", "Cu", "Cu", "Cu", "Cu", "Cu", "Cu", "Cu", "Cu", "Cu", "Cu", "Cu", "Cu", "Cu", "Cu", "Cu", "Cu", "Cu", "Cu", "Cu", "Cu"], "cartesian_positions_angstrom": [[4.466, 0.019, -15.337], [0.463, 4.021, -15.337], [7.647, 6.449, -15.276], [3.645, 2.446, -15.276], [6.852, 0.797, -15.295], [2.85, 4.799, -15.295], [1.267, 1.576, -15.274], [5.27, 5.579, -15.274], [2.018, 7.253, -15.273], [6.02, 3.251, -15.273], [3.651, 6.445, -13.636], [7.654, 2.443, -13.636], [1.275, 5.609, -13.57], [5.278, 1.606, -13.57], [2.02, 3.207, -13.508], [6.023, 7.21, -13.508], [2.873, 0.781, -13.48], [6.876, 4.783, -13.48], [0.394, 0.041, -13.282], [4.397, 4.043, -13.281], [3.943, 2.094, -11.409], [7.945, 6.096, -11.409], [4.003, 5.946, -11.256], [0.001, 1.944, -11.256], [1.974, 5.999, -9.931], [5.976, 1.997, -9.931], [5.988, 6.023, -9.902], [1.986, 2.021, -9.902], [6.004, 4.003, -8.51], [2.002, 8.005, -8.51], [5.979, 0.012, -8.494], [1.976, 4.014, -8.494], [8.0, 0.01, -7.088], [3.997, 4.013, -7.088], [7.992, 3.997, -7.071], [3.99, 8.0, -7.07], [4.0, 6.002, -5.66], [3.998, 2.006, -5.668], [-0.004, 6.008, -5.668], [-0.002, 2.0, -5.66], [6.004, 2.001, -4.245], [6.004, 6.004, -4.245], [2.001, 2.001, -4.245], [2.001, 6.004, -4.245], [6.004, 4.002, -2.83], [6.004, 8.005, -2.83], [2.001, 4.002, -2.83], [2.001, 8.005, -2.83], [0.0, 0.0, -1.415], [0.0, 4.002, -1.415], [4.002, 0.0, -1.415], [4.002, 4.002, -1.415], [0.0, 2.001, 0.0], [0.0, 6.004, 0.0], [4.002, 2.001, 0.0], [4.002, 6.004, 0.0], [2.001, 6.004, 1.415], [2.001, 2.001, 1.415], [6.004, 6.004, 1.415], [6.004, 2.001, 1.415], [2.001, 8.005, 2.83], [2.001, 4.002, 2.83], [6.004, 8.005, 2.83], [6.004, 4.002, 2.83], [4.002, 4.002, 4.245], [4.002, 0.0, 4.245], [8.005, 4.002, 4.245], [8.005, 0.0, 4.245], [4.01, 6.007, 5.663], [4.003, 2.002, 5.655], [0.001, 6.004, 5.655], [0.008, 2.004, 5.663], [2.0, 6.012, 7.061], [6.002, 2.01, 7.061], [2.014, 2.004, 7.08], [6.016, 6.006, 7.08], [6.019, 0.021, 8.482], [2.017, 4.023, 8.482], [2.005, 8.0, 8.496], [6.008, 3.997, 8.496], [4.026, 8.014, 9.884], [0.023, 4.012, 9.884], [8.007, 0.021, 9.913], [4.004, 4.023, 9.912], [7.954, 5.995, 11.236], [3.952, 1.992, 11.236], [4.105, 6.054, 11.377], [0.103, 2.051, 11.377], [6.048, 5.64, 13.253], [2.046, 1.637, 13.253], [6.793, 3.165, 13.44], [2.791, 7.167, 13.441], [1.21, 4.025, 13.47], [5.212, 0.022, 13.47], [3.61, 4.765, 13.544], [7.612, 0.762, 13.544], [0.445, 6.396, 13.608], [4.447, 2.393, 13.608], [1.255, 0.023, 15.233], [5.257, 4.026, 15.233], [7.582, 4.775, 15.238], [3.58, 0.772, 15.238], [2.802, 3.196, 15.26], [6.805, 7.198, 15.26], [0.447, 2.408, 15.236], [4.449, 6.411, 15.236], [2.028, 5.582, 15.298], [6.03, 1.58, 15.298], [2.022, 1.604, 17.075], [7.641, 0.799, 17.07], [5.212, -0.003, 17.088], [2.824, 7.196, 17.078], [1.21, 4.0, 17.088], [6.827, 3.194, 17.078], [4.42, 2.398, 17.056], [0.417, 6.4, 17.056], [6.025, 5.606, 17.075], [3.639, 4.802, 17.07], [0.416, 2.4, 18.909], [6.03, 1.599, 18.89], [3.621, 0.801, 18.889], [1.224, -0.002, 18.878], [7.623, 4.804, 18.889], [5.226, 4.0, 18.878], [2.821, 3.203, 18.879], [6.823, 7.205, 18.879], [4.418, 6.403, 18.909], [2.028, 5.602, 18.89], [6.823, 3.207, 20.719], [4.425, 2.401, 20.686], [2.016, 1.602, 20.703], [7.622, 0.795, 20.708], [6.019, 5.605, 20.703], [3.62, 4.797, 20.708], [1.22, 4.005, 20.709], [5.222, 0.003, 20.709], [2.821, 7.209, 20.719], [0.423, 6.403, 20.686], [5.214, 4.007, 22.522], [2.819, 3.19, 22.512], [0.413, 2.396, 22.542], [6.019, 1.614, 22.527], [4.415, 6.399, 22.542], [2.016, 5.616, 22.527], [7.626, 4.808, 22.526], [3.623, 0.806, 22.526], [1.212, 0.005, 22.522], [6.822, 7.192, 22.512]]}}, {"contact_face": "(100)", "contact_strains_percent": [-1.9, -1.9], "area_angstrom2": 80.1, "formula": "Be40Cu104Te45", "electron_barrier_eV": 1.79, "hole_barrier_eV": 0.62, "interface_energy_J_per_m2": 1.23, "k_mesh": [4, 4, 1], "largest_force_eV_per_angstrom": 0.033, "relaxation_settled": true, "thickest_mixed_layer_angstrom": 0.0, "contact_atoms": 104, "contact_atoms_over_3.6_angstrom_from_the_semiconductors": 80, "structure_from_the_learned_potential": {"lattice_angstrom": [[4.002, 8.005, 0.0], [-8.005, 4.002, 0.0], [-2.649, 1.061, 39.885]], "species": ["Cu", "Cu", "Cu", "Cu", "Cu", "Cu", "Cu", "Cu", "Cu", "Cu", "Cu", "Cu", "Cu", "Cu", "Cu", "Cu", "Cu", "Cu", "Cu", "Cu", "Cu", "Cu", "Cu", "Cu", "Cu", "Cu", "Te", "Te", "Te", "Te", "Te", "Be", "Be", "Be", "Be", "Be", "Te", "Te", "Te", "Te", "Te", "Be", "Be", "Be", "Be", "Be", "Te", "Te", "Te", "Te", "Te", "Be", "Be", "Be", "Be", "Be", "Te", "Te", "Te", "Te", "Te", "Be", "Be", "Be", "Be", "Be", "Te", "Te", "Te", "Te", "Te", "Be", "Be", "Be", "Be", "Be", "Te", "Te", "Te", "Te", "Te", "Be", "Be", "Be", "Be", "Be", "Te", "Te", "Te", "Te", "Te", "Be", "Be", "Be", "Be", "Be", "Te", "Te", "Te", "Te", "Te", "Be", "Be", "Be", "Be", "Be", "Te", "Te", "Te", "Te", "Te", "Cu", "Cu", "Cu", "Cu", "Cu", "Cu", "Cu", "Cu", "Cu", "Cu", "Cu", "Cu", "Cu", "Cu", "Cu", "Cu", "Cu", "Cu", "Cu", "Cu", "Cu", "Cu", "Cu", "Cu", "Cu", "Cu", "Cu", "Cu", "Cu", "Cu", "Cu", "Cu", "Cu", "Cu", "Cu", "Cu", "Cu", "Cu", "Cu", "Cu", "Cu", "Cu", "Cu", "Cu", "Cu", "Cu", "Cu", "Cu", "Cu", "Cu", "Cu", "Cu", "Cu", "Cu", "Cu", "Cu", "Cu", "Cu", "Cu", "Cu", "Cu", "Cu", "Cu", "Cu", "Cu", "Cu", "Cu", "Cu", "Cu", "Cu", "Cu", "Cu", "Cu", "Cu", "Cu", "Cu", "Cu", "Cu"], "cartesian_positions_angstrom": [[-3.706, 8.454, -15.419], [-0.307, 7.534, -15.419], [-2.481, 6.288, -15.409], [-1.53, 9.698, -15.41], [-4.648, 5.056, -15.36], [-0.006, 1.991, -15.337], [-3.365, 2.927, -15.36], [0.938, 5.35, -15.347], [3.055, 6.637, -15.347], [-6.77, 3.851, -15.338], [-1.244, 4.132, -15.335], [1.865, 8.743, -15.318], [-5.878, 7.246, -15.316], [-3.181, 10.137, -13.665], [-0.828, 5.852, -13.662], [-2.006, 7.994, -13.632], [-4.16, 6.808, -13.616], [0.148, 9.179, -13.614], [-6.321, 5.537, -13.54], [-1.693, 2.447, -13.537], [-5.327, 8.947, -13.51], [1.319, 7.044, -13.514], [-5.044, 3.354, -13.501], [-2.968, 4.632, -13.497], [0.453, 3.772, -13.356], [3.544, 8.216, -13.356], [0.003, 1.994, -11.424], [-4.057, 10.069, -11.302], [0.057, 5.936, -11.303], [-4.074, 2.07, -11.287], [-3.926, 5.938, -11.282], [-2.036, 2.035, -9.958], [-5.968, 5.972, -9.956], [-2.052, 9.984, -9.898], [-1.949, 6.027, -9.896], [2.001, 6.002, -9.884], [1.996, 8.033, -8.51], [-5.994, 7.977, -8.508], [-1.978, 4.003, -8.496], [-6.02, 4.001, -8.496], [-1.998, 8.006, -8.472], [-4.0, 4.003, -7.086], [0.015, 3.994, -7.075], [-0.011, 0.012, -7.076], [-4.004, 7.993, -7.071], [0.006, 8.019, -7.071], [0.002, 10.014, -5.659], [-4.002, 5.995, -5.66], [-4.007, 10.006, -5.668], [0.001, 2.001, -5.655], [0.007, 6.004, -5.667], [2.001, 6.004, -4.245], [-2.001, 2.001, -4.245], [-2.001, 6.004, -4.245], [-2.001, 10.006, -4.245], [-6.004, 6.004, -4.245], [2.001, 8.005, -2.83], [-2.001, 4.002, -2.83], [-2.001, 8.005, -2.83], [-6.004, 4.002, -2.83], [-6.004, 8.005, -2.83], [-4.002, 8.005, -1.415], [0.0, 0.0, -1.415], [0.0, 4.002, -1.415], [0.0, 8.005, -1.415], [-4.002, 4.002, -1.415], [-4.002, 10.006, 0.0], [0.0, 2.001, 0.0], [0.0, 6.004, 0.0], [0.0, 10.006, 0.0], [-4.002, 6.004, 0.0], [-2.001, 6.004, 1.415], [-2.001, 10.006, 1.415], [-6.004, 6.004, 1.415], [2.001, 6.004, 1.415], [-2.001, 2.001, 1.415], [-2.001, 8.005, 2.83], [-6.004, 4.002, 2.83], [-6.004, 8.005, 2.83], [2.001, 8.005, 2.83], [-2.001, 4.002, 2.83], [0.0, 4.002, 4.245], [0.0, 8.005, 4.245], [-4.002, 4.002, 4.245], [-4.002, 8.005, 4.245], [4.002, 8.005, 4.245], [-0.002, 6.002, 5.653], [0.006, 10.004, 5.658], [-4.004, 6.008, 5.666], [-4.003, 9.999, 5.667], [-0.01, 2.0, 5.659], [-6.019, 6.006, 7.071], [-1.989, 10.002, 7.073], [1.988, 5.99, 7.075], [-1.994, 6.014, 7.076], [-2.005, 2.0, 7.088], [-6.004, 4.002, 8.473], [1.996, 7.981, 8.494], [-2.008, 4.02, 8.496], [1.968, 3.992, 8.507], [-1.978, 8.009, 8.507], [-3.986, 11.952, 9.892], [-4.009, 8.006, 9.882], [-4.027, 4.053, 9.902], [0.027, 8.033, 9.956], [-0.037, 3.961, 9.957], [-0.072, 1.919, 11.28], [-4.065, 9.951, 11.295], [-3.94, 2.068, 11.285], [-3.938, 6.064, 11.307], [-0.007, 5.992, 11.418], [-1.83, 6.426, 13.326], [1.743, 5.528, 13.369], [-1.406, 0.931, 13.493], [-2.672, 3.018, 13.502], [-5.1, 7.3, 13.508], [-2.993, 8.652, 13.512], [-0.491, 4.293, 13.536], [0.404, 7.666, 13.537], [-0.859, 9.834, 13.606], [0.767, 2.129, 13.624], [-6.051, 3.981, 13.629], [-4.182, 10.802, 13.663], [-3.911, 5.149, 13.662], [-1.297, 8.109, 15.31], [1.212, 3.848, 15.319], [-2.182, 4.742, 15.329], [2.1, 7.216, 15.333], [-3.402, 6.919, 15.342], [-4.685, 9.036, 15.346], [0.892, 9.338, 15.354], [-0.044, 5.98, 15.335], [-0.979, 2.616, 15.359], [-4.342, 3.501, 15.407], [-7.752, 4.451, 15.41], [-5.586, 5.677, 15.418], [-2.502, 10.281, 15.417], [-6.045, 3.976, 17.233], [0.719, 2.147, 17.198], [-1.433, 0.901, 17.204], [-2.655, 3.05, 17.201], [-3.875, 5.218, 17.195], [-5.117, 7.368, 17.204], [1.646, 5.52, 17.182], [-0.498, 4.295, 17.187], [-1.729, 6.438, 17.179], [-2.97, 8.589, 17.202], [-4.212, 10.739, 17.198], [0.414, 7.662, 17.186], [-0.802, 9.808, 17.196], [-5.581, 5.674, 19.029], [1.189, 3.828, 19.027], [-0.965, 2.596, 19.029], [-2.192, 4.748, 19.024], [-3.422, 6.9, 19.031], [-4.663, 9.056, 19.033], [2.11, 7.207, 19.027], [-0.042, 5.978, 19.029], [-1.271, 8.127, 19.026], [-2.503, 10.282, 19.03], [-7.742, 4.439, 19.029], [0.883, 9.359, 19.029], [-4.345, 3.513, 19.027], [-5.12, 7.358, 20.855], [1.648, 5.516, 20.856], [-0.506, 4.284, 20.859], [-1.732, 6.434, 20.856], [-2.959, 8.592, 20.855], [-4.196, 10.754, 20.854], [-1.428, 0.901, 20.858], [0.422, 7.674, 20.856], [-0.804, 9.825, 20.857], [-6.038, 3.975, 20.849], [0.725, 2.13, 20.852], [-2.656, 3.052, 20.854], [-3.885, 5.203, 20.857], [-4.656, 9.055, 22.651], [2.108, 7.222, 22.688], [-0.043, 5.98, 22.684], [-1.266, 8.129, 22.683], [-2.483, 10.296, 22.686], [-7.731, 4.441, 22.678], [-0.971, 2.596, 22.696], [0.889, 9.37, 22.702], [-4.34, 3.508, 22.694], [-5.583, 5.664, 22.679], [1.176, 3.812, 22.687], [-2.197, 4.738, 22.704], [-3.415, 6.886, 22.688]]}, "structure_relaxed_in_r2scan": {"lattice_angstrom": [[4.002, 8.005, 0.0], [-8.005, 4.002, 0.0], [-2.707, 1.008, 39.84]], "species": ["Cu", "Cu", "Cu", "Cu", "Cu", "Cu", "Cu", "Cu", "Cu", "Cu", "Cu", "Cu", "Cu", "Cu", "Cu", "Cu", "Cu", "Cu", "Cu", "Cu", "Cu", "Cu", "Cu", "Cu", "Cu", "Cu", "Te", "Te", "Te", "Te", "Te", "Be", "Be", "Be", "Be", "Be", "Te", "Te", "Te", "Te", "Te", "Be", "Be", "Be", "Be", "Be", "Te", "Te", "Te", "Te", "Te", "Be", "Be", "Be", "Be", "Be", "Te", "Te", "Te", "Te", "Te", "Be", "Be", "Be", "Be", "Be", "Te", "Te", "Te", "Te", "Te", "Be", "Be", "Be", "Be", "Be", "Te", "Te", "Te", "Te", "Te", "Be", "Be", "Be", "Be", "Be", "Te", "Te", "Te", "Te", "Te", "Be", "Be", "Be", "Be", "Be", "Te", "Te", "Te", "Te", "Te", "Be", "Be", "Be", "Be", "Be", "Te", "Te", "Te", "Te", "Te", "Cu", "Cu", "Cu", "Cu", "Cu", "Cu", "Cu", "Cu", "Cu", "Cu", "Cu", "Cu", "Cu", "Cu", "Cu", "Cu", "Cu", "Cu", "Cu", "Cu", "Cu", "Cu", "Cu", "Cu", "Cu", "Cu", "Cu", "Cu", "Cu", "Cu", "Cu", "Cu", "Cu", "Cu", "Cu", "Cu", "Cu", "Cu", "Cu", "Cu", "Cu", "Cu", "Cu", "Cu", "Cu", "Cu", "Cu", "Cu", "Cu", "Cu", "Cu", "Cu", "Cu", "Cu", "Cu", "Cu", "Cu", "Cu", "Cu", "Cu", "Cu", "Cu", "Cu", "Cu", "Cu", "Cu", "Cu", "Cu", "Cu", "Cu", "Cu", "Cu", "Cu", "Cu", "Cu", "Cu", "Cu", "Cu"], "cartesian_positions_angstrom": [[-3.678, 8.477, -15.403], [-0.278, 7.562, -15.41], [-2.457, 6.319, -15.395], [-1.515, 9.735, -15.395], [-4.618, 5.089, -15.343], [0.024, 2.021, -15.295], [-3.346, 2.952, -15.349], [0.957, 5.379, -15.324], [3.08, 6.661, -15.33], [-6.749, 3.878, -15.32], [-1.216, 4.152, -15.325], [1.891, 8.768, -15.305], [-5.858, 7.268, -15.304], [-3.167, 10.148, -13.645], [-0.811, 5.891, -13.656], [-1.982, 8.018, -13.613], [-4.126, 6.837, -13.594], [0.156, 9.205, -13.617], [-6.292, 5.578, -13.513], [-1.686, 2.457, -13.523], [-5.329, 8.955, -13.508], [1.342, 7.076, -13.485], [-5.045, 3.389, -13.478], [-2.932, 4.631, -13.496], [0.451, 3.803, -13.32], [3.567, 8.217, -13.351], [-0.03, 1.982, -11.434], [-4.078, 10.026, -11.307], [0.042, 5.931, -11.301], [-4.11, 2.041, -11.291], [-3.948, 5.892, -11.298], [-2.062, 2.015, -9.948], [-5.984, 5.942, -9.951], [-2.076, 9.961, -9.902], [-1.964, 5.992, -9.906], [1.989, 5.986, -9.885], [1.985, 8.015, -8.511], [-6.006, 7.957, -8.516], [-1.995, 3.984, -8.495], [-6.037, 3.979, -8.497], [-2.012, 7.98, -8.485], [-4.013, 3.992, -7.088], [0.005, 3.982, -7.079], [-0.021, -0.002, -7.075], [-4.012, 7.979, -7.077], [-0.006, 8.005, -7.076], [-0.004, 10.004, -5.663], [-4.006, 5.988, -5.66], [-4.01, 9.995, -5.668], [-0.002, 1.993, -5.656], [0.003, 5.995, -5.668], [2.001, 6.004, -4.245], [-2.001, 2.001, -4.245], [-2.001, 6.004, -4.245], [-2.001, 10.006, -4.245], [-6.004, 6.004, -4.245], [2.001, 8.005, -2.83], [-2.001, 4.002, -2.83], [-2.001, 8.005, -2.83], [-6.004, 4.002, -2.83], [-6.004, 8.005, -2.83], [-4.002, 8.005, -1.415], [0.0, 0.0, -1.415], [0.0, 4.002, -1.415], [0.0, 8.005, -1.415], [-4.002, 4.002, -1.415], [-4.002, 10.006, 0.0], [0.0, 2.001, 0.0], [0.0, 6.004, 0.0], [0.0, 10.006, 0.0], [-4.002, 6.004, 0.0], [-2.001, 6.004, 1.415], [-2.001, 10.006, 1.415], [-6.004, 6.004, 1.415], [2.001, 6.004, 1.415], [-2.001, 2.001, 1.415], [-2.001, 8.005, 2.83], [-6.004, 4.002, 2.83], [-6.004, 8.005, 2.83], [2.001, 8.005, 2.83], [-2.001, 4.002, 2.83], [0.0, 4.002, 4.245], [0.0, 8.005, 4.245], [-4.002, 4.002, 4.245], [-4.002, 8.005, 4.245], [4.002, 8.005, 4.245], [0.006, 6.006, 5.658], [0.012, 10.009, 5.662], [-3.996, 6.013, 5.667], [-3.993, 10.004, 5.671], [0.0, 2.005, 5.665], [-6.004, 6.017, 7.077], [-1.977, 10.014, 7.081], [2.001, 6.0, 7.079], [-1.984, 6.026, 7.08], [-1.996, 2.01, 7.09], [-5.98, 4.02, 8.487], [2.017, 7.996, 8.497], [-1.992, 4.036, 8.501], [1.988, 4.009, 8.517], [-1.958, 8.023, 8.518], [-3.964, 11.98, 9.896], [-3.986, 8.04, 9.893], [-3.997, 4.08, 9.92], [0.056, 8.054, 9.955], [-0.02, 3.975, 9.949], [-0.063, 1.944, 11.294], [-4.009, 9.996, 11.295], [-3.91, 2.096, 11.306], [-3.93, 6.106, 11.327], [0.018, 6.01, 11.443], [-1.832, 6.411, 13.326], [1.755, 5.529, 13.377], [-1.418, 0.92, 13.484], [-2.661, 3.036, 13.515], [-5.111, 7.309, 13.502], [-2.986, 8.638, 13.507], [-0.481, 4.278, 13.513], [0.396, 7.677, 13.536], [-0.856, 9.839, 13.6], [0.768, 2.114, 13.628], [-6.05, 3.975, 13.627], [-4.176, 10.798, 13.659], [-3.926, 5.149, 13.655], [-1.294, 8.108, 15.316], [1.207, 3.852, 15.318], [-2.18, 4.741, 15.328], [2.099, 7.215, 15.338], [-3.41, 6.912, 15.336], [-4.683, 9.034, 15.346], [0.888, 9.337, 15.354], [-0.051, 5.975, 15.308], [-0.974, 2.61, 15.359], [-4.347, 3.503, 15.406], [-7.761, 4.443, 15.408], [-5.589, 5.671, 15.42], [-2.5, 10.27, 15.416], [-6.054, 3.97, 17.231], [0.716, 2.143, 17.188], [-1.44, 0.899, 17.209], [-2.659, 3.045, 17.193], [-3.88, 5.213, 17.192], [-5.122, 7.363, 17.202], [1.637, 5.519, 17.176], [-0.5, 4.291, 17.185], [-1.734, 6.432, 17.17], [-2.976, 8.579, 17.203], [-4.212, 10.732, 17.191], [0.41, 7.653, 17.181], [-0.806, 9.805, 17.192], [-5.589, 5.667, 19.014], [1.181, 3.826, 19.009], [-0.973, 2.59, 19.017], [-2.195, 4.743, 19.0], [-3.434, 6.891, 19.028], [-4.673, 9.05, 19.015], [2.102, 7.199, 19.012], [-0.053, 5.972, 19.027], [-1.276, 8.117, 19.003], [-2.51, 10.27, 19.026], [-7.753, 4.431, 19.011], [0.874, 9.352, 19.019], [-4.356, 3.505, 19.008], [-5.134, 7.349, 20.848], [1.632, 5.505, 20.842], [-0.523, 4.27, 20.856], [-1.747, 6.422, 20.841], [-2.973, 8.58, 20.842], [-4.21, 10.747, 20.84], [-1.443, 0.893, 20.854], [0.41, 7.665, 20.842], [-0.817, 9.813, 20.849], [-6.05, 3.964, 20.841], [0.713, 2.12, 20.827], [-2.668, 3.043, 20.828], [-3.897, 5.185, 20.846], [-4.676, 9.042, 22.624], [2.082, 7.203, 22.663], [-0.067, 5.965, 22.665], [-1.284, 8.108, 22.65], [-2.508, 10.28, 22.666], [-7.751, 4.43, 22.653], [-0.995, 2.579, 22.673], [0.868, 9.359, 22.684], [-4.358, 3.486, 22.672], [-5.604, 5.648, 22.65], [1.154, 3.795, 22.663], [-2.22, 4.72, 22.678], [-3.437, 6.866, 22.668]]}}, {"contact_face": "(100)", "contact_strains_percent": [-1.9, -1.9], "area_angstrom2": 80.1, "formula": "Be40Cu104Te45", "electron_barrier_eV": 1.75, "hole_barrier_eV": 0.66, "interface_energy_J_per_m2": 1.22, "k_mesh": [4, 4, 1], "largest_force_eV_per_angstrom": 0.02, "relaxation_settled": true, "thickest_mixed_layer_angstrom": 0.0, "contact_atoms": 104, "contact_atoms_over_3.6_angstrom_from_the_semiconductors": 78, "structure_from_the_learned_potential": {"lattice_angstrom": [[4.002, 8.005, 0.0], [-8.005, 4.002, 0.0], [-2.871, -2.622, 39.904]], "species": ["Cu", "Cu", "Cu", "Cu", "Cu", "Cu", "Cu", "Cu", "Cu", "Cu", "Cu", "Cu", "Cu", "Cu", "Cu", "Cu", "Cu", "Cu", "Cu", "Cu", "Cu", "Cu", "Cu", "Cu", "Cu", "Cu", "Te", "Te", "Te", "Te", "Te", "Be", "Be", "Be", "Be", "Be", "Te", "Te", "Te", "Te", "Te", "Be", "Be", "Be", "Be", "Be", "Te", "Te", "Te", "Te", "Te", "Be", "Be", "Be", "Be", "Be", "Te", "Te", "Te", "Te", "Te", "Be", "Be", "Be", "Be", "Be", "Te", "Te", "Te", "Te", "Te", "Be", "Be", "Be", "Be", "Be", "Te", "Te", "Te", "Te", "Te", "Be", "Be", "Be", "Be", "Be", "Te", "Te", "Te", "Te", "Te", "Be", "Be", "Be", "Be", "Be", "Te", "Te", "Te", "Te", "Te", "Be", "Be", "Be", "Be", "Be", "Te", "Te", "Te", "Te", "Te", "Cu", "Cu", "Cu", "Cu", "Cu", "Cu", "Cu", "Cu", "Cu", "Cu", "Cu", "Cu", "Cu", "Cu", "Cu", "Cu", "Cu", "Cu", "Cu", "Cu", "Cu", "Cu", "Cu", "Cu", "Cu", "Cu", "Cu", "Cu", "Cu", "Cu", "Cu", "Cu", "Cu", "Cu", "Cu", "Cu", "Cu", "Cu", "Cu", "Cu", "Cu", "Cu", "Cu", "Cu", "Cu", "Cu", "Cu", "Cu", "Cu", "Cu", "Cu", "Cu", "Cu", "Cu", "Cu", "Cu", "Cu", "Cu", "Cu", "Cu", "Cu", "Cu", "Cu", "Cu", "Cu", "Cu", "Cu", "Cu", "Cu", "Cu", "Cu", "Cu", "Cu", "Cu", "Cu", "Cu", "Cu", "Cu"], "cartesian_positions_angstrom": [[-0.037, 9.968, -15.412], [0.272, 7.513, -15.406], [-4.354, 4.418, -15.405], [-4.656, 6.918, -15.387], [0.579, 5.015, -15.39], [-4.968, 9.351, -15.365], [0.895, 2.579, -15.368], [-6.793, 4.106, -15.36], [2.715, 7.823, -15.358], [-1.876, 4.701, -15.354], [-2.505, 9.632, -15.342], [-1.566, 2.295, -15.346], [-2.199, 7.232, -15.349], [-3.261, 5.804, -13.664], [-0.827, 6.122, -13.655], [1.971, 3.97, -13.604], [-3.907, 10.751, -13.607], [-0.167, 1.167, -13.599], [-5.427, 3.035, -13.571], [1.357, 8.902, -13.573], [1.612, 6.439, -13.548], [-5.697, 5.499, -13.543], [-2.977, 3.378, -13.538], [-1.085, 8.561, -13.529], [-0.463, 3.675, -13.37], [-3.598, 8.253, -13.334], [-0.003, 9.992, -11.465], [0.023, 5.834, -11.308], [-4.019, 6.181, -11.309], [-0.022, 2.056, -11.266], [-3.978, 9.942, -11.251], [-2.027, 1.997, -9.922], [-1.977, 10.007, -9.919], [-6.016, 6.043, -9.92], [-2.0, 6.007, -9.924], [2.014, 5.967, -9.91], [-5.984, 4.013, -8.52], [1.987, 7.997, -8.515], [-2.028, 4.001, -8.502], [-1.969, 8.007, -8.495], [2.002, 4.001, -8.452], [-8.002, 4.004, -7.103], [-0.017, 3.999, -7.07], [-3.985, 8.009, -7.069], [0.012, 8.001, -7.064], [-4.01, 4.01, -7.069], [0.001, 10.008, -5.66], [-3.998, 6.007, -5.657], [-3.998, 10.014, -5.669], [-0.003, 1.993, -5.668], [-0.002, 5.999, -5.657], [2.001, 6.004, -4.245], [-2.001, 2.001, -4.245], [-2.001, 6.004, -4.245], [-2.001, 10.006, -4.245], [-6.004, 6.004, -4.245], [2.001, 8.005, -2.83], [-2.001, 4.002, -2.83], [-2.001, 8.005, -2.83], [-6.004, 4.002, -2.83], [-6.004, 8.005, -2.83], [-4.002, 8.005, -1.415], [0.0, 0.0, -1.415], [0.0, 4.002, -1.415], [0.0, 8.005, -1.415], [-4.002, 4.002, -1.415], [-4.002, 10.006, 0.0], [0.0, 2.001, 0.0], [0.0, 6.004, 0.0], [0.0, 10.006, 0.0], [-4.002, 6.004, 0.0], [-2.001, 6.004, 1.415], [-2.001, 10.006, 1.415], [-6.004, 6.004, 1.415], [2.001, 6.004, 1.415], [-2.001, 2.001, 1.415], [-2.001, 8.005, 2.83], [-6.004, 4.002, 2.83], [-6.004, 8.005, 2.83], [2.001, 8.005, 2.83], [-2.001, 4.002, 2.83], [0.0, 4.002, 4.245], [0.0, 8.005, 4.245], [-4.002, 4.002, 4.245], [-4.002, 8.005, 4.245], [4.002, 8.005, 4.245], [0.003, 5.998, 5.656], [-0.009, 10.008, 5.668], [-4.004, 6.002, 5.658], [-3.995, 10.001, 5.667], [-0.005, 2.003, 5.656], [-1.998, 6.012, 7.065], [-6.011, 5.993, 7.068], [2.003, 5.984, 7.07], [-2.006, 2.017, 7.072], [-2.003, 10.005, 7.104], [1.999, 8.0, 8.451], [-6.005, 7.973, 8.5], [-2.005, 4.031, 8.497], [-6.016, 4.017, 8.516], [-1.996, 7.984, 8.515], [0.033, 8.014, 9.911], [-0.005, 4.001, 9.927], [3.962, 7.989, 9.917], [-4.003, 7.974, 9.921], [-4.009, 4.024, 9.918], [-3.944, 2.019, 11.25], [-4.055, 9.978, 11.26], [-0.176, 1.978, 11.303], [0.176, 6.023, 11.31], [-4.0, 5.994, 11.461], [-2.271, 2.403, 13.338], [2.305, 5.534, 13.36], [-2.579, 4.912, 13.533], [-5.401, 7.024, 13.534], [-0.459, 7.611, 13.541], [-7.521, 4.302, 13.546], [-2.919, 7.356, 13.572], [-5.058, 4.573, 13.571], [-3.195, 9.832, 13.603], [-0.773, 10.096, 13.602], [2.012, 7.969, 13.6], [-0.144, 5.17, 13.654], [0.177, 2.736, 13.661], [1.279, 4.123, 15.351], [-1.251, 3.798, 15.349], [-3.654, 3.492, 15.341], [-4.32, 8.433, 15.343], [-1.842, 8.714, 15.357], [-6.132, 3.208, 15.361], [0.63, 9.035, 15.361], [3.399, 6.892, 15.365], [0.962, 6.579, 15.385], [-0.937, 1.342, 15.384], [-1.533, 6.272, 15.403], [-6.443, 5.649, 15.404], [-3.988, 5.963, 15.409], [-2.601, 4.88, 17.217], [-2.918, 7.355, 17.217], [0.161, 2.734, 17.192], [-0.133, 5.187, 17.193], [-0.445, 7.655, 17.211], [-0.754, 10.115, 17.187], [-5.057, 4.568, 17.216], [-5.374, 7.044, 17.217], [2.331, 5.503, 17.208], [2.015, 7.964, 17.228], [-2.302, 2.419, 17.207], [-3.218, 9.813, 17.188], [-7.532, 4.268, 17.212], [-1.521, 6.267, 19.036], [-1.832, 8.737, 19.032], [1.244, 4.115, 19.033], [0.938, 6.572, 19.04], [0.626, 9.042, 19.041], [-3.681, 3.494, 19.041], [-3.988, 5.96, 19.045], [-4.295, 8.43, 19.042], [3.405, 6.883, 19.043], [-0.908, 1.347, 19.042], [-1.214, 3.808, 19.035], [-6.141, 3.186, 19.031], [-6.452, 5.653, 19.034], [-0.444, 7.653, 20.861], [-0.757, 10.119, 20.871], [2.321, 5.497, 20.872], [2.016, 7.958, 20.859], [-2.296, 2.422, 20.863], [-2.6, 4.881, 20.867], [-2.908, 7.348, 20.857], [-3.215, 9.812, 20.87], [-7.522, 4.267, 20.861], [0.172, 2.733, 20.862], [-0.135, 5.191, 20.872], [-5.066, 4.572, 20.867], [-5.378, 7.039, 20.861], [0.635, 9.031, 22.693], [-3.683, 3.491, 22.708], [3.403, 6.887, 22.69], [-0.907, 1.342, 22.674], [-1.215, 3.802, 22.694], [-1.515, 6.276, 22.688], [-1.827, 8.733, 22.688], [-6.136, 3.198, 22.713], [-6.45, 5.66, 22.696], [1.246, 4.112, 22.717], [0.944, 6.576, 22.714], [-3.99, 5.959, 22.683], [-4.302, 8.414, 22.686]]}, "structure_relaxed_in_r2scan": {"lattice_angstrom": [[4.002, 8.005, 0.0], [-8.005, 4.002, 0.0], [-2.867, -2.613, 39.86]], "species": ["Cu", "Cu", "Cu", "Cu", "Cu", "Cu", "Cu", "Cu", "Cu", "Cu", "Cu", "Cu", "Cu", "Cu", "Cu", "Cu", "Cu", "Cu", "Cu", "Cu", "Cu", "Cu", "Cu", "Cu", "Cu", "Cu", "Te", "Te", "Te", "Te", "Te", "Be", "Be", "Be", "Be", "Be", "Te", "Te", "Te", "Te", "Te", "Be", "Be", "Be", "Be", "Be", "Te", "Te", "Te", "Te", "Te", "Be", "Be", "Be", "Be", "Be", "Te", "Te", "Te", "Te", "Te", "Be", "Be", "Be", "Be", "Be", "Te", "Te", "Te", "Te", "Te", "Be", "Be", "Be", "Be", "Be", "Te", "Te", "Te", "Te", "Te", "Be", "Be", "Be", "Be", "Be", "Te", "Te", "Te", "Te", "Te", "Be", "Be", "Be", "Be", "Be", "Te", "Te", "Te", "Te", "Te", "Be", "Be", "Be", "Be", "Be", "Te", "Te", "Te", "Te", "Te", "Cu", "Cu", "Cu", "Cu", "Cu", "Cu", "Cu", "Cu", "Cu", "Cu", "Cu", "Cu", "Cu", "Cu", "Cu", "Cu", "Cu", "Cu", "Cu", "Cu", "Cu", "Cu", "Cu", "Cu", "Cu", "Cu", "Cu", "Cu", "Cu", "Cu", "Cu", "Cu", "Cu", "Cu", "Cu", "Cu", "Cu", "Cu", "Cu", "Cu", "Cu", "Cu", "Cu", "Cu", "Cu", "Cu", "Cu", "Cu", "Cu", "Cu", "Cu", "Cu", "Cu", "Cu", "Cu", "Cu", "Cu", "Cu", "Cu", "Cu", "Cu", "Cu", "Cu", "Cu", "Cu", "Cu", "Cu", "Cu", "Cu", "Cu", "Cu", "Cu", "Cu", "Cu", "Cu", "Cu", "Cu", "Cu"], "cartesian_positions_angstrom": [[-0.038, 9.963, -15.375], [0.273, 7.513, -15.391], [-4.358, 4.414, -15.388], [-4.659, 6.913, -15.37], [0.579, 5.012, -15.375], [-4.968, 9.341, -15.349], [0.891, 2.578, -15.358], [-6.794, 4.106, -15.356], [2.715, 7.821, -15.35], [-1.877, 4.696, -15.34], [-2.502, 9.631, -15.321], [-1.572, 2.287, -15.324], [-2.2, 7.231, -15.34], [-3.265, 5.8, -13.652], [-0.818, 6.123, -13.646], [1.963, 3.965, -13.585], [-3.904, 10.746, -13.597], [-0.17, 1.165, -13.584], [-5.43, 3.046, -13.545], [1.355, 8.883, -13.544], [1.629, 6.428, -13.542], [-5.71, 5.503, -13.537], [-2.978, 3.373, -13.517], [-1.092, 8.559, -13.506], [-0.472, 3.684, -13.364], [-3.603, 8.242, -13.323], [-0.002, 9.994, -11.456], [0.025, 5.873, -11.305], [-4.017, 6.159, -11.305], [-0.02, 2.073, -11.27], [-3.976, 9.938, -11.255], [-2.028, 2.001, -9.928], [-1.969, 10.005, -9.923], [-6.016, 6.05, -9.918], [-1.997, 6.01, -9.913], [2.017, 5.965, -9.91], [-5.988, 4.014, -8.526], [1.991, 7.999, -8.52], [-2.029, 4.001, -8.503], [-1.97, 8.009, -8.494], [2.001, 4.004, -8.451], [-8.002, 4.004, -7.106], [-0.016, 3.999, -7.071], [-3.987, 8.009, -7.07], [0.013, 8.0, -7.07], [-4.012, 4.01, -7.074], [0.001, 10.008, -5.663], [-3.999, 6.007, -5.658], [-3.998, 10.016, -5.669], [-0.003, 1.993, -5.668], [-0.002, 6.001, -5.658], [2.001, 6.004, -4.245], [-2.001, 2.001, -4.245], [-2.001, 6.004, -4.245], [-2.001, 10.006, -4.245], [-6.004, 6.004, -4.245], [2.001, 8.005, -2.83], [-2.001, 4.002, -2.83], [-2.001, 8.005, -2.83], [-6.004, 4.002, -2.83], [-6.004, 8.005, -2.83], [-4.002, 8.005, -1.415], [0.0, 0.0, -1.415], [0.0, 4.002, -1.415], [0.0, 8.005, -1.415], [-4.002, 4.002, -1.415], [-4.002, 10.006, 0.0], [0.0, 2.001, 0.0], [0.0, 6.004, 0.0], [0.0, 10.006, 0.0], [-4.002, 6.004, 0.0], [-2.001, 6.004, 1.415], [-2.001, 10.006, 1.415], [-6.004, 6.004, 1.415], [2.001, 6.004, 1.415], [-2.001, 2.001, 1.415], [-2.001, 8.005, 2.83], [-6.004, 4.002, 2.83], [-6.004, 8.005, 2.83], [2.001, 8.005, 2.83], [-2.001, 4.002, 2.83], [0.0, 4.002, 4.245], [0.0, 8.005, 4.245], [-4.002, 4.002, 4.245], [-4.002, 8.005, 4.245], [4.002, 8.005, 4.245], [0.002, 6.0, 5.659], [-0.011, 10.009, 5.67], [-4.004, 6.003, 5.664], [-3.994, 10.001, 5.67], [-0.004, 2.002, 5.659], [-1.997, 6.012, 7.074], [-6.012, 5.989, 7.076], [2.003, 5.983, 7.074], [-2.006, 2.013, 7.074], [-2.003, 10.002, 7.109], [1.999, 7.999, 8.456], [-6.004, 7.97, 8.506], [-2.006, 4.029, 8.502], [-6.016, 4.011, 8.528], [-1.996, 7.987, 8.527], [0.039, 8.014, 9.92], [-0.006, 3.997, 9.922], [3.956, 7.981, 9.923], [-4.005, 7.966, 9.932], [-4.005, 4.025, 9.929], [-3.938, 2.02, 11.266], [-4.073, 9.971, 11.272], [-0.154, 1.974, 11.314], [0.143, 6.02, 11.32], [-4.0, 5.989, 11.464], [-2.263, 2.398, 13.342], [2.295, 5.529, 13.362], [-2.58, 4.908, 13.52], [-5.397, 7.023, 13.526], [-0.448, 7.627, 13.553], [-7.528, 4.293, 13.552], [-2.904, 7.355, 13.556], [-5.071, 4.573, 13.558], [-3.195, 9.831, 13.596], [-0.77, 10.099, 13.604], [2.015, 7.965, 13.599], [-0.145, 5.18, 13.659], [0.179, 2.734, 13.663], [1.283, 4.122, 15.352], [-1.251, 3.8, 15.354], [-3.653, 3.497, 15.332], [-4.314, 8.431, 15.336], [-1.842, 8.716, 15.367], [-6.134, 3.208, 15.366], [0.636, 9.036, 15.365], [3.399, 6.891, 15.368], [0.965, 6.58, 15.385], [-0.934, 1.343, 15.39], [-1.536, 6.274, 15.406], [-6.441, 5.647, 15.406], [-3.988, 5.963, 15.39], [-2.603, 4.881, 17.215], [-2.919, 7.354, 17.214], [0.164, 2.738, 17.191], [-0.131, 5.187, 17.187], [-0.441, 7.656, 17.21], [-0.752, 10.119, 17.179], [-5.053, 4.569, 17.208], [-5.37, 7.042, 17.212], [2.332, 5.5, 17.201], [2.017, 7.961, 17.231], [-2.3, 2.422, 17.207], [-3.217, 9.814, 17.188], [-7.53, 4.268, 17.213], [-1.521, 6.269, 19.022], [-1.831, 8.738, 19.015], [1.248, 4.116, 19.02], [0.939, 6.569, 19.028], [0.628, 9.045, 19.027], [-3.68, 3.496, 19.03], [-3.986, 5.961, 19.035], [-4.295, 8.431, 19.03], [3.407, 6.881, 19.033], [-0.906, 1.351, 19.03], [-1.213, 3.809, 19.022], [-6.138, 3.188, 19.018], [-6.449, 5.655, 19.019], [-0.442, 7.656, 20.849], [-0.756, 10.12, 20.86], [2.322, 5.499, 20.866], [2.015, 7.961, 20.846], [-2.297, 2.426, 20.853], [-2.598, 4.884, 20.858], [-2.906, 7.349, 20.843], [-3.212, 9.813, 20.858], [-7.518, 4.269, 20.848], [0.176, 2.735, 20.849], [-0.134, 5.192, 20.862], [-5.063, 4.575, 20.859], [-5.375, 7.041, 20.852], [0.632, 9.035, 22.671], [-3.682, 3.495, 22.687], [3.406, 6.891, 22.664], [-0.905, 1.346, 22.646], [-1.21, 3.806, 22.672], [-1.514, 6.282, 22.664], [-1.828, 8.733, 22.67], [-6.133, 3.199, 22.693], [-6.448, 5.663, 22.672], [1.248, 4.115, 22.699], [0.944, 6.579, 22.688], [-3.986, 5.966, 22.661], [-4.297, 8.418, 22.666]]}}, {"contact_face": "(111)", "contact_strains_percent": [0.1, -3.7], "area_angstrom2": 80.1, "formula": "Be40Cu105Te45", "electron_barrier_eV": 1.76, "hole_barrier_eV": 0.65, "interface_energy_J_per_m2": 1.11, "k_mesh": [4, 4, 1], "largest_force_eV_per_angstrom": 0.017, "relaxation_settled": true, "thickest_mixed_layer_angstrom": 0.0, "contact_atoms": 105, "contact_atoms_over_3.6_angstrom_from_the_semiconductors": 75, "structure_from_the_learned_potential": {"lattice_angstrom": [[4.002, 8.005, 0.0], [-8.005, 4.002, 0.0], [-2.007, 4.455, 39.674]], "species": ["Cu", "Cu", "Cu", "Cu", "Cu", "Cu", "Cu", "Cu", "Cu", "Cu", "Cu", "Cu", "Cu", "Cu", "Cu", "Cu", "Cu", "Cu", "Cu", "Cu", "Cu", "Cu", "Cu", "Cu", "Cu", "Cu", "Cu", "Cu", "Cu", "Cu", "Te", "Te", "Te", "Te", "Te", "Be", "Be", "Be", "Be", "Be", "Te", "Te", "Te", "Te", "Te", "Be", "Be", "Be", "Be", "Be", "Te", "Te", "Te", "Te", "Te", "Be", "Be", "Be", "Be", "Be", "Te", "Te", "Te", "Te", "Te", "Be", "Be", "Be", "Be", "Be", "Te", "Te", "Te", "Te", "Te", "Be", "Be", "Be", "Be", "Be", "Te", "Te", "Te", "Te", "Te", "Be", "Be", "Be", "Be", "Be", "Te", "Te", "Te", "Te", "Te", "Be", "Be", "Be", "Be", "Be", "Te", "Te", "Te", "Te", "Te", "Be", "Be", "Be", "Be", "Be", "Te", "Te", "Te", "Te", "Te", "Cu", "Cu", "Cu", "Cu", "Cu", "Cu", "Cu", "Cu", "Cu", "Cu", "Cu", "Cu", "Cu", "Cu", "Cu", "Cu", "Cu", "Cu", "Cu", "Cu", "Cu", "Cu", "Cu", "Cu", "Cu", "Cu", "Cu", "Cu", "Cu", "Cu", "Cu", "Cu", "Cu", "Cu", "Cu", "Cu", "Cu", "Cu", "Cu", "Cu", "Cu", "Cu", "Cu", "Cu", "Cu", "Cu", "Cu", "Cu", "Cu", "Cu", "Cu", "Cu", "Cu", "Cu", "Cu", "Cu", "Cu", "Cu", "Cu", "Cu", "Cu", "Cu", "Cu", "Cu", "Cu", "Cu", "Cu", "Cu", "Cu", "Cu", "Cu", "Cu", "Cu", "Cu", "Cu"], "cartesian_positions_angstrom": [[1.094, 6.236, -15.733], [-3.186, 7.032, -15.716], [-0.004, 1.422, -15.69], [-2.644, 9.448, -15.703], [-4.272, 2.245, -15.677], [-0.774, 7.841, -15.71], [-5.59, 6.237, -15.675], [-3.743, 4.624, -15.667], [0.534, 3.834, -15.674], [-1.323, 5.426, -15.678], [-5.054, 8.631, -15.68], [3.487, 7.055, -15.67], [1.604, 8.648, -15.664], [-1.86, 3.061, -15.59], [-6.159, 3.858, -15.528], [-0.324, 6.471, -13.709], [1.023, 2.426, -13.684], [-2.197, 8.047, -13.69], [-4.056, 9.643, -13.689], [-2.712, 5.629, -13.656], [2.069, 7.244, -13.652], [-1.388, 1.639, -13.627], [1.538, 4.846, -13.64], [-4.579, 7.267, -13.61], [0.202, 8.834, -13.605], [-1.659, 10.454, -13.572], [-3.265, 3.25, -13.544], [-5.106, 4.849, -13.527], [-0.815, 4.046, -13.419], [-7.557, 4.035, -13.268], [-4.023, 6.07, -11.345], [-0.021, 1.97, -11.335], [-0.004, 9.994, -11.313], [0.026, 5.816, -11.321], [-3.974, 10.181, -11.26], [-2.001, 5.983, -9.946], [-6.005, 6.001, -9.912], [-2.021, 1.994, -9.91], [2.011, 6.012, -9.914], [-1.984, 10.028, -9.901], [-1.996, 7.994, -8.52], [-2.007, 3.998, -8.5], [-5.993, 8.004, -8.502], [1.987, 8.005, -8.489], [-5.989, 4.016, -8.48], [-3.991, 8.0, -7.083], [0.003, 4.005, -7.083], [4.0, 8.008, -7.076], [-0.012, 8.004, -7.074], [-3.995, 4.009, -7.061], [-0.002, 10.005, -5.661], [-3.997, 6.007, -5.658], [-4.0, 10.004, -5.668], [-0.0, 2.004, -5.665], [-0.0, 6.001, -5.664], [2.001, 6.004, -4.245], [-2.001, 2.001, -4.245], [-2.001, 6.004, -4.245], [-2.001, 10.006, -4.245], [-6.004, 6.004, -4.245], [2.001, 8.005, -2.83], [-2.001, 4.002, -2.83], [-2.001, 8.005, -2.83], [-6.004, 4.002, -2.83], [-6.004, 8.005, -2.83], [-4.002, 8.005, -1.415], [0.0, 0.0, -1.415], [0.0, 4.002, -1.415], [0.0, 8.005, -1.415], [-4.002, 4.002, -1.415], [-4.002, 10.006, 0.0], [0.0, 2.001, 0.0], [0.0, 6.004, 0.0], [0.0, 10.006, 0.0], [-4.002, 6.004, 0.0], [-2.001, 6.004, 1.415], [-2.001, 10.006, 1.415], [-6.004, 6.004, 1.415], [2.001, 6.004, 1.415], [-2.001, 2.001, 1.415], [-2.001, 8.005, 2.83], [-6.004, 4.002, 2.83], [-6.004, 8.005, 2.83], [2.001, 8.005, 2.83], [-2.001, 4.002, 2.83], [0.0, 4.002, 4.245], [0.0, 8.005, 4.245], [-4.002, 4.002, 4.245], [-4.002, 8.005, 4.245], [4.002, 8.005, 4.245], [0.0, 6.006, 5.658], [0.0, 10.0, 5.665], [-4.005, 6.007, 5.667], [-4.008, 10.0, 5.657], [-0.0, 2.0, 5.663], [-2.011, 9.994, 7.068], [1.997, 6.003, 7.071], [-1.998, 6.013, 7.072], [-1.999, 1.991, 7.081], [-6.01, 6.011, 7.084], [-6.008, 3.988, 8.477], [-2.004, 4.006, 8.478], [-2.005, 8.004, 8.51], [1.979, 4.018, 8.509], [2.015, 7.986, 8.508], [-4.007, 3.995, 9.882], [-4.022, 8.002, 9.921], [0.011, 8.002, 9.921], [-3.981, 11.978, 9.924], [-0.034, 4.023, 9.928], [-4.198, 5.967, 11.268], [-3.819, 2.025, 11.283], [-0.125, 6.019, 11.336], [0.002, 1.993, 11.327], [-3.891, 9.987, 11.34], [-5.9, 5.577, 13.346], [-2.127, 2.358, 13.364], [-2.44, 11.148, 13.515], [-4.009, 3.963, 13.521], [-1.604, 4.787, 13.559], [-1.098, 7.166, 13.615], [-2.964, 8.773, 13.625], [1.299, 7.978, 13.64], [-3.471, 6.365, 13.646], [0.269, 3.176, 13.645], [3.14, 6.373, 13.661], [-0.282, 0.765, 13.65], [-0.586, 9.57, 13.652], [-5.351, 7.972, 13.646], [0.802, 5.574, 13.667], [-5.442, 4.19, 15.535], [-1.181, 3.382, 15.603], [-1.702, 1.002, 15.644], [-2.511, 7.399, 15.658], [-3.548, 2.599, 15.63], [-4.917, 6.581, 15.658], [-3.028, 4.985, 15.648], [-3.83, 11.402, 15.669], [1.23, 4.2, 15.682], [-0.118, 8.197, 15.686], [0.735, 1.792, 15.666], [-1.973, 9.802, 15.68], [1.764, 6.604, 15.707], [-4.378, 8.995, 15.713], [-0.646, 5.789, 15.708], [-3.38, 10.026, 17.754], [-3.921, 7.618, 17.759], [-4.448, 5.209, 17.703], [-4.969, 2.822, 17.708], [2.764, 7.628, 17.752], [2.214, 5.222, 17.778], [-6.31, 6.826, 17.756], [-6.826, 4.417, 17.723], [0.897, 9.224, 17.732], [0.348, 6.825, 17.768], [-0.184, 4.414, 17.749], [-0.7, 2.019, 17.716], [-1.521, 8.42, 17.761], [-2.057, 6.022, 17.757], [-2.566, 3.617, 17.728], [-4.788, 10.249, 19.839], [-5.33, 7.848, 19.86], [-5.844, 5.446, 19.819], [-2.374, 11.046, 19.814], [1.351, 7.848, 19.832], [0.805, 5.445, 19.85], [0.281, 3.044, 19.835], [-0.239, 0.643, 19.811], [-0.514, 9.448, 19.818], [-1.062, 7.045, 19.853], [-1.587, 4.644, 19.838], [-2.105, 2.244, 19.82], [-2.927, 8.645, 19.844], [-3.463, 6.243, 19.836], [-3.979, 3.841, 19.804], [1.805, 6.467, 21.92], [1.254, 4.07, 21.95], [0.75, 1.664, 21.898], [-3.783, 11.268, 21.896], [-0.059, 8.072, 21.914], [-0.598, 5.666, 21.943], [-1.117, 3.279, 21.943], [-1.648, 0.866, 21.9], [-1.925, 9.667, 21.909], [-2.476, 7.27, 21.942], [-3.001, 4.864, 21.912], [-3.51, 2.463, 21.897], [-4.334, 8.869, 21.936], [-4.861, 6.477, 21.945], [-5.38, 4.07, 21.89]]}, "structure_relaxed_in_r2scan": {"lattice_angstrom": [[4.002, 8.005, 0.0], [-8.005, 4.002, 0.0], [-1.995, 4.472, 39.673]], "species": ["Cu", "Cu", "Cu", "Cu", "Cu", "Cu", "Cu", "Cu", "Cu", "Cu", "Cu", "Cu", "Cu", "Cu", "Cu", "Cu", "Cu", "Cu", "Cu", "Cu", "Cu", "Cu", "Cu", "Cu", "Cu", "Cu", "Cu", "Cu", "Cu", "Cu", "Te", "Te", "Te", "Te", "Te", "Be", "Be", "Be", "Be", "Be", "Te", "Te", "Te", "Te", "Te", "Be", "Be", "Be", "Be", "Be", "Te", "Te", "Te", "Te", "Te", "Be", "Be", "Be", "Be", "Be", "Te", "Te", "Te", "Te", "Te", "Be", "Be", "Be", "Be", "Be", "Te", "Te", "Te", "Te", "Te", "Be", "Be", "Be", "Be", "Be", "Te", "Te", "Te", "Te", "Te", "Be", "Be", "Be", "Be", "Be", "Te", "Te", "Te", "Te", "Te", "Be", "Be", "Be", "Be", "Be", "Te", "Te", "Te", "Te", "Te", "Be", "Be", "Be", "Be", "Be", "Te", "Te", "Te", "Te", "Te", "Cu", "Cu", "Cu", "Cu", "Cu", "Cu", "Cu", "Cu", "Cu", "Cu", "Cu", "Cu", "Cu", "Cu", "Cu", "Cu", "Cu", "Cu", "Cu", "Cu", "Cu", "Cu", "Cu", "Cu", "Cu", "Cu", "Cu", "Cu", "Cu", "Cu", "Cu", "Cu", "Cu", "Cu", "Cu", "Cu", "Cu", "Cu", "Cu", "Cu", "Cu", "Cu", "Cu", "Cu", "Cu", "Cu", "Cu", "Cu", "Cu", "Cu", "Cu", "Cu", "Cu", "Cu", "Cu", "Cu", "Cu", "Cu", "Cu", "Cu", "Cu", "Cu", "Cu", "Cu", "Cu", "Cu", "Cu", "Cu", "Cu", "Cu", "Cu", "Cu", "Cu", "Cu", "Cu"], "cartesian_positions_angstrom": [[1.09, 6.242, -15.73], [-3.187, 7.045, -15.701], [-0.017, 1.424, -15.675], [-2.649, 9.453, -15.708], [-4.277, 2.252, -15.663], [-0.783, 7.844, -15.698], [-5.592, 6.248, -15.661], [-3.75, 4.628, -15.66], [0.525, 3.836, -15.672], [-1.326, 5.433, -15.668], [-5.058, 8.631, -15.682], [3.482, 7.062, -15.671], [1.598, 8.65, -15.669], [-1.864, 3.07, -15.586], [-6.163, 3.861, -15.543], [-0.322, 6.468, -13.69], [1.018, 2.441, -13.672], [-2.196, 8.058, -13.661], [-4.058, 9.664, -13.699], [-2.712, 5.649, -13.642], [2.058, 7.26, -13.649], [-1.411, 1.65, -13.615], [1.541, 4.851, -13.639], [-4.579, 7.284, -13.575], [0.187, 8.841, -13.592], [-1.671, 10.465, -13.573], [-3.274, 3.272, -13.525], [-5.125, 4.857, -13.522], [-0.828, 4.047, -13.403], [-7.57, 4.046, -13.267], [-4.02, 6.039, -11.335], [-0.013, 1.971, -11.341], [0.014, 9.999, -11.309], [0.024, 5.858, -11.302], [-3.959, 10.101, -11.268], [-2.0, 5.98, -9.938], [-6.001, 5.991, -9.911], [-2.009, 1.975, -9.906], [2.017, 5.997, -9.916], [-1.968, 10.011, -9.901], [-1.992, 7.988, -8.512], [-2.001, 3.99, -8.501], [-5.991, 7.995, -8.497], [1.998, 7.992, -8.488], [-5.992, 4.003, -8.484], [-3.991, 7.992, -7.081], [0.004, 3.998, -7.082], [4.005, 7.998, -7.074], [-0.004, 7.997, -7.075], [-3.994, 3.998, -7.069], [-0.001, 10.0, -5.66], [-3.997, 6.0, -5.658], [-4.0, 9.998, -5.664], [0.0, 1.998, -5.663], [0.001, 5.996, -5.662], [2.001, 6.004, -4.245], [-2.001, 2.001, -4.245], [-2.001, 6.004, -4.245], [-2.001, 10.006, -4.245], [-6.004, 6.004, -4.245], [2.001, 8.005, -2.83], [-2.001, 4.002, -2.83], [-2.001, 8.005, -2.83], [-6.004, 4.002, -2.83], [-6.004, 8.005, -2.83], [-4.002, 8.005, -1.415], [0.0, 0.0, -1.415], [0.0, 4.002, -1.415], [0.0, 8.005, -1.415], [-4.002, 4.002, -1.415], [-4.002, 10.006, 0.0], [0.0, 2.001, 0.0], [0.0, 6.004, 0.0], [0.0, 10.006, 0.0], [-4.002, 6.004, 0.0], [-2.001, 6.004, 1.415], [-2.001, 10.006, 1.415], [-6.004, 6.004, 1.415], [2.001, 6.004, 1.415], [-2.001, 2.001, 1.415], [-2.001, 8.005, 2.83], [-6.004, 4.002, 2.83], [-6.004, 8.005, 2.83], [2.001, 8.005, 2.83], [-2.001, 4.002, 2.83], [0.0, 4.002, 4.245], [0.0, 8.005, 4.245], [-4.002, 4.002, 4.245], [-4.002, 8.005, 4.245], [4.002, 8.005, 4.245], [-0.006, 6.009, 5.656], [-0.006, 10.004, 5.663], [-4.007, 6.01, 5.664], [-4.011, 10.004, 5.656], [-0.005, 2.003, 5.66], [-2.016, 10.001, 7.069], [1.992, 6.01, 7.068], [-2.002, 6.021, 7.072], [-2.006, 2.0, 7.076], [-6.012, 6.019, 7.077], [-6.016, 4.005, 8.474], [-2.01, 4.016, 8.478], [-2.011, 8.015, 8.506], [1.975, 4.026, 8.502], [2.003, 8.001, 8.499], [-4.016, 4.014, 9.875], [-4.032, 8.022, 9.918], [0.005, 8.017, 9.918], [-3.995, 11.994, 9.913], [-0.034, 4.039, 9.92], [-4.178, 5.991, 11.269], [-3.873, 2.05, 11.282], [-0.123, 6.037, 11.323], [-0.028, 2.009, 11.329], [-3.908, 10.009, 11.324], [-5.905, 5.56, 13.344], [-2.129, 2.338, 13.349], [-2.431, 11.138, 13.507], [-4.01, 3.942, 13.52], [-1.614, 4.759, 13.563], [-1.095, 7.152, 13.605], [-2.967, 8.748, 13.602], [1.302, 7.955, 13.627], [-3.476, 6.344, 13.643], [0.269, 3.164, 13.636], [3.147, 6.352, 13.646], [-0.287, 0.74, 13.631], [-0.581, 9.551, 13.647], [-5.353, 7.952, 13.646], [0.798, 5.556, 13.641], [-5.43, 4.177, 15.541], [-1.17, 3.368, 15.61], [-1.694, 0.981, 15.638], [-2.506, 7.384, 15.661], [-3.532, 2.583, 15.623], [-4.904, 6.568, 15.664], [-3.022, 4.965, 15.652], [-3.817, 11.39, 15.662], [1.234, 4.185, 15.676], [-0.104, 8.182, 15.676], [0.748, 1.773, 15.657], [-1.969, 9.783, 15.675], [1.771, 6.585, 15.704], [-4.366, 8.976, 15.703], [-0.637, 5.773, 15.697], [-3.374, 10.027, 17.752], [-3.913, 7.623, 17.768], [-4.44, 5.21, 17.715], [-4.963, 2.824, 17.698], [2.769, 7.63, 17.75], [2.221, 5.22, 17.774], [-6.302, 6.828, 17.749], [-6.82, 4.419, 17.729], [0.902, 9.225, 17.734], [0.354, 6.83, 17.765], [-0.174, 4.417, 17.756], [-0.692, 2.017, 17.71], [-1.515, 8.421, 17.762], [-2.048, 6.021, 17.747], [-2.558, 3.619, 17.734], [-4.786, 10.247, 19.841], [-5.324, 7.847, 19.864], [-5.84, 5.45, 19.819], [-2.368, 11.043, 19.813], [1.357, 7.847, 19.832], [0.812, 5.448, 19.852], [0.287, 3.042, 19.833], [-0.232, 0.643, 19.815], [-0.511, 9.449, 19.816], [-1.058, 7.04, 19.856], [-1.581, 4.648, 19.838], [-2.098, 2.242, 19.817], [-2.921, 8.648, 19.847], [-3.456, 6.243, 19.833], [-3.975, 3.838, 19.807], [1.813, 6.475, 21.93], [1.262, 4.075, 21.948], [0.76, 1.669, 21.906], [-3.775, 11.274, 21.898], [-0.05, 8.075, 21.91], [-0.59, 5.672, 21.959], [-1.11, 3.284, 21.929], [-1.64, 0.87, 21.899], [-1.916, 9.672, 21.915], [-2.47, 7.275, 21.94], [-2.994, 4.868, 21.909], [-3.503, 2.468, 21.901], [-4.325, 8.875, 21.942], [-4.854, 6.484, 21.95], [-5.376, 4.075, 21.887]]}}], "notes_on_the_results": {"notes": ["in cells 1, 2, 3 and 4 the two interfaces together are rich in the semiconductor's anions, as the search could choose among a face's endings and add atoms; a real contact with fewer to draw on could have another barrier", "the search could add or remove atoms at the chemical potentials given, as if from a reservoir, and the interface energy includes what that gained; had the two crystals been their only source, with pure elements left over, the same cells would give 1.43 J/m², or less if those elements reacted in turn"]}, "run_times": ["structure search with the learned potential PET-MAD, 4 runs (148 to 190 atoms): 738 to 907 s each on 16 vCPUs (AMD EPYC).", "r²SCAN relaxation in our DFT code, 4 runs (148 to 190 atoms): 140 to 602 s each on 16 vCPUs (AMD EPYC, Intel Xeon).", "r²SCAN single point in our DFT code (148 atoms): 2,039 s on 16 vCPUs (AMD EPYC).", "r²SCAN single point in our DFT code, 3 runs (189 to 190 atoms): 316 to 438 s each on 60 vCPUs (AMD EPYC)."]}